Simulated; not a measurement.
{"formula": "LiV2Br8", "space_group": "C2/m", "property": "band gap", "method": {"name": "HSE06, without phonons or spin–orbit coupling", "program": "The DFT code, with its own PAW data", "known_error": "In our tests on 44 magnetic insulators of 3d metals, HSE06 missed the measured gap, mostly an edge of absorption, by 0.7 eV on average, and was usually too wide."}, "notes": ["HSE06 can hold up moments and open a false gap in a compound that is really a metal, as many with one d electron or a mixed valence are.", "The remaining notes are on the crystal's structure and ground state.", "r²SCAN+U+rVV10 can choose the wrong magnetic order, or give one to a crystal that really has none."], "caution": "The crystal's structure or ground state is in some doubt; see the notes after the results.", "structure": {"cell": {"a": 13.722, "b": 7.718, "c": 6.387, "beta": 91.5}, "sites": [["Li", "2a", 0, 0, 0], ["V", "4i", 0.1716, 0, 0.6277], ["Br", "4i", 0.1679, 0, 0.2623], ["Br", "4i", 0.3302, 0, 0.7569], ["Br", "8j", 0.0851, 0.2395, 0.7554]], "relaxed_in": "r²SCAN+U+rVV10 (U = 1 eV on V)", "starting_structure": "a calculated one from the Alexandria database"}, "values": {"band_gap_eV": 0.21, "gap_type": null, "least_direct_gap_eV": null, "sizes_of_the_largest_moments_within_atomic_spheres_μB": {"V": 1.75}}, "ground_state": {"method": "r²SCAN+U+rVV10", "program": "dft", "energy_above_hull_meV_per_atom": 108, "band_gap_eV": 0.0, "magnetic_order": "ferromagnetic"}, "notes_on_the_results": {"notes": ["By itself the majority spin has a gap of 0.21 eV, and the minority spin one of 3.21.", "The band edges were sought over the whole zone, but the least direct gap wasn't.", "HSE06's state is the lowest that the DFT code found in a search among other orbitals, spin states and valences, in the ground state's cell and magnetic order.", "It lies 1.1 meV per atom below the state that HSE06 reaches without a search, which has no gap.", "So the result hangs on a very small difference in energy.", "Atoms of V whose moments are alike in size in r²SCAN+U+rVV10, at about 1.48 μB, have from 1.26 to 1.75 μB in it.", "Its electrons have less symmetry than the structure, which wasn't relaxed in that state.", "A distortion would probably widen the gap.", "The search can miss a lower state, and doesn't try orders of the charges or orbitals that need a larger cell.", "The gap is from a k-mesh of 48 points, and changes by under 1% on one of 132.", "The remaining notes are on the crystal's structure and ground state.", "The crystal's relaxation moved far from the starting structure.", "The ground state's Fermi level lies about 0.3 eV below a gap of about 1.1 eV, with 1 hole between them for every 11 atoms.", "The crystal comes out as a metal with its U, which suits insulators: a U favours moments, and an order of charges or orbitals that would open a gap can be missed."]}, "run_times": {"this_property": ["HSE06 single point (11 atoms, 48 k-points, spin-polarised): 34 s on 16 vCPUs (Intel Xeon).", "HSE06 search for a lower state of the electrons (11 atoms, 48 k-points, spin-polarised): 6.4 min on 16 vCPUs (Intel Xeon).", "HSE06 single point with a search for the band edges (11 atoms, 48 k-points, spin-polarised): 50 s on 16 vCPUs (Intel Xeon).", "HSE06 single point with a search for the band edges, on a denser k-mesh (11 atoms, 132 k-points, spin-polarised): 1.9 min on 16 vCPUs (Intel Xeon).", "Together these used 2.6 vCPU-hours."]}}